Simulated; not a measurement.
{"formula": "La11Ni4Ge6", "space_group": "C2/m", "property": "plasma frequency and Fermi velocity", "method": {"name": "r²SCAN", "program": "The DFT code and BoltzTraP2 26.3.1", "known_error": "In our tests on 28 metals, its plasma frequencies missed the measured ones by 13% in the median and were mostly too high, most of all in the magnets Fe and FeSn, at 1.7 and 2.6 times the measured."}, "notes": ["BoltzTraP2 interpolated the bands from 760 irreducible k-points. The sums over the Fermi surface are at 300 K, without spin–orbit coupling. The plasma frequency is Drude's, unscreened. All electrons are taken to have one mean free path λ, which isn't calculated. Correlations that make electrons heavier are left out."], "structure": {"cell": {"a": 18.579, "b": 4.392, "c": 14.144, "beta": 105.93}, "sites": [["La", "2a", 0, 0, 0], ["La", "4i", 0.0948, 0, 0.284], ["La", "4i", 0.1448, 0, 0.8518], ["La", "4i", 0.2134, 0, 0.5992], ["La", "4i", 0.3367, 0, 0.9091], ["La", "4i", 0.4539, 0, 0.3774], ["Ni", "4i", 0.0595, 0, 0.475], ["Ni", "4i", 0.2468, 0, 0.05], ["Ge", "4i", 0.261, 0, 0.2339], ["Ge", "4i", 0.3714, 0, 0.5494], ["Ge", "4i", 0.486, 0, 0.1514]], "relaxed_in": "r²SCAN", "starting_structure": "a measured one from the Crystallography Open Database"}, "values": {"plasma_frequency_eV": 1.26, "rms_fermi_velocity_1e5_m_per_s": 1.74, "resistivity_times_mean_free_path_1e-16_ohm_m2": 60.3, "lowest_plasma_frequency_eV": 0.82, "highest_plasma_frequency_eV": 1.55, "resistivity_times_mean_free_path_along_best_axis_1e-16_ohm_m2": 45.6, "resistivity_times_mean_free_path_along_worst_axis_1e-16_ohm_m2": 111}, "ground_state": {"method": "r²SCAN", "program": "dft", "energy_above_hull_meV_per_atom": 0, "magnetic_order": "none"}, "notes_on_the_results": {"notes": ["The plasma frequency is 1.55 eV along b, 1.29 at 2° from a and 0.82 at 2° from the normal to the ab plane, with a root mean square of 1.26.", "The resistivity times λ is 45.6 × 10⁻¹⁶ Ω m² along b, 53.0 at 6° from a and 111 at 6° from the normal to the ab plane, with a harmonic mean of 60.3."]}, "run_times": {"this_property": ["r²SCAN single point with band energies, 7 runs (21 atoms, 96 k-points): from 33 s (bands at 43 k-points) to 3.0 min (bands at 760 k-points) on 16 vCPUs, summing to 11 min.", "BoltzTraP2, band interpolation and Boltzmann transport, 4 runs (21 atoms, 12 bands): from 3 s (43 irreducible k-points) to 5 s (760 irreducible k-points) on 4 vCPUs (AMD EPYC), summing to 14 s.", "Together these used 3.0 vCPU-hours."]}}